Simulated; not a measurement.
{"formula": "Ba2AgRhO6", "space_group": "I4/m", "property": "magnetocrystalline anisotropy and orbital moments", "method": {"name": "r²SCAN with spin–orbit coupling, by second variation with a local stand-in for r²SCAN's exchange–correlation kernel in the spins' response", "program": "dft", "known_error": "On 20 ferromagnetic metals in our tests, given their measured structures and orders, it had the measured easy direction for 15 and the anisotropy constant within a factor of two for 10, but another order can reverse its sign."}, "notes": ["These values belong to the calculated collinear order, which may well not be the real one, and another order would have others.", "The finest k-mesh has 1,280 points, with 158 empty bands and a smearing of 0.1 eV.", "An element's sites are numbered as they come in the structure.", "The remaining notes are on the crystal's structure and ground state.", "Without a U, r²SCAN can turn an insulating oxide or halide with moments into a metal.", "r²SCAN can give a metal moments that are too large, or that the real one lacks, and can choose the wrong order."], "caution": "The crystal's structure or ground state is in some doubt; see the notes after the results.", "values": {"anisotropy_constant_MJ_per_m3": null}, "structure": {"cell": {"a": 5.663, "c": 8.865}, "sites": [["Ag", "2a", 0, 0, 0], ["Ba", "4d", 0, 0.5, 0.25], ["Rh", "2b", 0, 0, 0.5], ["O", "4e", 0, 0, 0.284], ["O", "8h", 0.2123, 0.3085, 0]], "relaxed_in": "r²SCAN", "starting_structure": "a calculated one from the Alexandria database"}, "ground_state": {"method": "r²SCAN", "program": "dft", "energy_above_hull_meV_per_atom": 49, "magnetic_order": "ferromagnetic"}, "notes_on_the_results": {"notes": ["None of the figures below is given as a value, since it is an oxide or a halide that comes out as a metal, which is often false and then spoils the anisotropy.", "Spin–orbit coupling is added to the collinear state by second variation. In r²SCAN the spin moments within atomic spheres are Ag 0.19, Rh 1.23, O2 0.22, O1 0.26 μB. The net spin moment gives μ₀M = 0.27 T. The magnetic atoms are taken to be those of Ag and Rh.", "The spins come out lying in the plane at right angles to [0.01 0.01 1]. Along [0.01 0.01 1] they cost 0.128 meV per magnetic atom more, so K = −0.289 MJ/m³, to within about 0.014 from the k-points and their smearing.", "Orbital moments within atomic spheres, in second variation, with the spins along [0.01 0.01 1] and then along [1 0.21 −0.01], and positive where parallel to the atom's spin: Ag 0.039 and 0.016; Rh 0.010 and 0.012; O2 0.005 and 0.003; O1 −0.004 and 0.009 μB.", "The remaining notes are on the crystal's structure and ground state.", "The crystal's relaxation began in space group C2/m with 10 atoms in the primitive cell, and ended within 0.03 Å of the higher symmetry of space group I4/m.", "The ground state leaves out spin–orbit coupling, which is strong on Rh, and can change or remove the moments, and with them the order and any gap."]}, "run_times": {"this_property": ["r²SCAN single point with force-theorem magnetic anisotropy, 2 runs (20 atoms, 160 k-points, spin-polarised): 2.4 min and 9.4 min (1,280-point k-mesh for the non-self-consistent bands) on 16 vCPUs (AMD EPYC).", "pymatgen, Ewald sums of magnetic dipoles: 1 s on 4 vCPUs (AMD EPYC).", "Together these used 3.1 vCPU-hours."]}}